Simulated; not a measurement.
{"formula": "Zr6C2N", "space_group": "P-31m", "property": "optical response and colour of a metal", "method": {"name": "r²SCAN", "program": "dft", "known_error": "In our tests on 21 metals, its reflectance near 633 nm missed the measured one by 4 percentage points in the median, but by 19 to 28 in copper, TiN and AuAl₂, and in an earlier test by 38 in VN."}, "notes": ["The spectrum is that of independent particles, without local fields or spin–orbit coupling. The free electrons' damping isn't calculated, but taken as 0.1 eV. The transitions between bands are smeared by 0.1 eV, and their lifetimes, which would smooth peaks and dips, are left out.", "A reflectance is a flat surface's at normal incidence, and the colour is that of its mirror reflection in daylight. They and ε are means over polarisations. The film is free-standing and has that mean ε, and the sunlight is AM1.5G. The sphere is far smaller than the wavelength, and a value for a range is a mean over photon energy.", "These are the figures of the magnetic order that is given, and can change much with that order. The plasma energy and colour can be far off if the moments are false.", "The lowest plasmon is taken as the first energy at which ε₁ rises through zero with an ε₂ under 2, or under 5 if that zero is sharp. The strongest peak of energy loss can lie far higher. Over 8 eV ε₁ often grazes zero, so the plasmon can be many eV wide, and another zero could have counted. Its energy hasn't been tested against measurement."], "caution": "The crystal's structure or ground state is in some doubt; see the notes after the results.", "values": {"unscreened_plasma_energy_of_free_electrons_eV": 3.21, "least_unscreened_plasma_energy_over_polarisations_eV": 2.74, "polarisation_of_plasmon_and_onset": "across c", "lowest_plasmon_eV": 16.51, "interband_onset_eV": null, "reflectance_percent": {"450 nm": 37, "550 nm": 39, "633 nm": 46, "650 nm": 47}, "permittivity_at_633_nm": {"ε1": 1.6, "ε2": 14}, "interband_ε2": {"0.5 eV": 26, "0.75 eV": 24, "1 eV": 25, "1.25 eV": 17, "1.5 eV": 15, "2 eV": 13, "3 eV": 12, "5 eV": 8.0}, "colour_CIELAB": {"L*": 69, "a*": 5, "b*": 4, "C*": 6}, "sunlight_absorbed_by_an_opaque_piece_percent": 53, "daylight_through_a_10_nm_film_percent": 38, "width_of_hyperbolic_range_eV": 0.0, "absorption_of_a_small_sphere_in_water_um2_per_um3": {"400 to 700 nm": 16, "700 to 1350 nm": 6.9}, "mean_interband_ε2_from_800_to_2500_nm": 21}, "structure": {"cell": {"a": 5.74, "c": 5.381}, "sites": [["Zr", "6k", 0.3314, 0, 0.2358], ["C", "2c", "1/3", "2/3", 0], ["N", "1a", 0, 0, 0]], "relaxed_in": "r²SCAN", "starting_structure": "a calculated one from the Alexandria database"}, "ground_state": {"method": "r²SCAN", "program": "dft", "energy_above_hull_meV_per_atom": 58, "magnetic_order": "ferromagnetic", "kind_of_order_is_decided_in_this_method": false}, "notes_on_the_results": {"notes": ["The free electrons' plasma energy is 3.21 eV (3.4 across c and 2.7 along c). The plasmon is given for light polarised across c, where the crystal conducts best. That polarisation's ε₁ first rises through zero at 0.85 eV, but with an ε₂ of 24 that is too damped to count as a plasmon. The lowest zero that is sharp, or has little loss, is the plasmon at 16.51 eV.", "Up to 8 eV, the mean ε₂ of the transitions between bands has a local peak of 11 at 5.4 eV. For light polarised across c, the ε₂ of the transitions between bands is already over 1 at 0.3 eV, the lowest energy that is looked at, so no onset is given. A clear window, in which it stays under 1 just above the plasmon, is looked for only where the plasmon lies under 5 eV.", "Between 0.5 and 5 eV, a small sphere of it in water absorbs with its most prominent peak at 4.64 eV, where its cross-section for each volume is 47 μm² per μm³ and ε is 0.07 + 8.1i for the polarisation that absorbs most. The sphere's plasmon needs ε₁ near −3.5 and a small ε₂.", "From 7.33 eV to 8 eV, the highest that is looked at, ε₁ is negative for one polarisation and positive for another, and that is the widest of several such stretches. But to count as hyperbolic it has to be larger in size than ε₂ in both, and no such range is 0.05 eV wide. Within that stretch it comes nearest at 7.48 eV, where ε is 0.35 + 5.0i across c and −2.0 + 6.0i along c.", "The remaining notes are on the crystal's structure and ground state.", "Another structure of this formula, one from Alexandria in space group P4_2/mnm, lies 6 meV per atom below the crystal.", "The magnetic order is undecided, since the lowest states are too close to rank with confidence. DFT often gives a metal weak moments that the real one lacks, so this one's may not be real."]}, "run_times": {"this_property": ["r²SCAN single point with independent-particle optics (9 atoms, 9×9×9 k-mesh, 76 empty bands, spin-polarised): 11 min on 16 vCPUs (AMD EPYC)."]}}